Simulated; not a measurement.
{"formula": "Ti3VS6", "space_group": "R-3", "property": "relaxed structure and formation energy", "method": {"name": "r²SCAN", "program": "dft", "known_error": "On magnetic metals in our tests, it missed measured formation enthalpies by 0.08 eV per atom and volumes by 2% on average. Its competing phases and elements may have used any of our builds. Put on one zero, their energies agreed within 0.13 meV per atom in nine of ten, but about one magnetic run in fifty ended in another state."}, "notes": ["A learned potential took the relaxation's first steps, and DFT finished it. No distortion of lower symmetry was looked for, except any that an order of spins or orbitals brings, so the crystal may be unstable against one.", "The hull is built from a list of measured and predicted phases of these elements, in the same method. Most of those were relaxed by a learned potential and then loosely by DFT, which in a few left the potential's cell as it was.", "In our tests the cohesive energies of 22 transition metals missed by 0.4 eV per atom on average, and a compound carries its elements' errors in proportion.", "The states at the Fermi level are averaged over about 0.1 eV.", "A label such as Ti1 counts that element's sites, in the structure's order.", "The formation energy is relative to ω-Ti (lower in r²SCAN than its usual form), bcc V and orthorhombic S₈.", "Our list of phases has no other structure of this formula, so none was compared.", "The relaxed crystal is itself among the listed phases, one from the Materials Project.", "Without a U, r²SCAN can turn an insulating sulfide or selenide with moments into a metal, as r²SCAN did GaV₄S₈ in our tests, though most such metals had no gap in HSE06 either.", "r²SCAN can give a metal moments that are too large, or that the real one lacks, and can choose the wrong order."], "caution": "Some of these results are doubtful; see the notes after them.", "values": {"formation_energy_eV_per_atom": -1.562, "energy_above_hull_meV_per_atom": 0, "cohesive_energy_eV_per_atom": 5.21, "band_gap_eV": 0.0, "states_at_fermi_level_per_eV_per_atom": 0.44, "unenhanced_sommerfeld_coefficient_mJ_per_K2_per_mol_of_atoms": 1.04, "density_g_per_cm3": 3.61, "volume_Å3_per_atom": 17.79, "magnetic_order": "antiferromagnetic", "kind_of_order_is_decided_in_this_method": true, "net_moment_μB_per_formula_unit": 0.0, "dimensions_of_bonding": 3, "is_polar": false, "nearest_neighbours_Å": {"Ti–S": 2.43, "V–S": 2.45}, "neighbours": {"Ti1": "6 S at 2.45 Å [TiS₆ octahedron]", "Ti2": "6 S (3 at 2.43 and 3 at 2.47 Å) and 1 V at 2.99 Å [TiS₆ octahedron]", "V": "6 S at 2.45 Å and 2 Ti at 2.99 Å [VS₆ octahedron]", "S": "3 Ti (1 at 2.43, 1 at 2.45 and 1 at 2.47 Å) and 1 V at 2.45 Å"}, "shortest_distances_of_other_pairs_Å": {"Ti–Ti": 3.42}, "lowest_mixture_of_other_formulas": [{"formula": "Ti4VS8", "space_group": "C2/m", "share_of_atoms": 0.65, "formation_energy_eV_per_atom": -1.557, "structure_is_by_analogy": true}, {"formula": "Ti2VS4", "space_group": "C2/m", "share_of_atoms": 0.35, "formation_energy_eV_per_atom": -1.56, "structure_is_from": "the Materials Project"}], "energy_above_that_mixture_meV_per_atom": -4}, "measured": ["Measured on V0.3333TiS2 (alloy): Sommerfeld coefficient 15 mJ/(K²·mol of atoms).", "Measured on V0.3333TiS2 (alloy): band gap 0 eV (a metal, no gap)."], "structure": {"cell": {"a": 5.921, "c": 17.581}, "sites": [["Ti", "3a", 0, 0, 0], ["Ti", "6c", 0, 0, 0.3298], ["V", "3b", 0, 0, 0.5], ["S", "18f", 0.003, 0.3381, 0.2509]], "relaxed_in": "r²SCAN", "before_relaxation": {"source": "a calculated one from the Materials Project", "space_group": "R-3", "cell": {"a": 5.916, "c": 17.59}, "sites": [["Ti", "3a", 0, 0, 0], ["Ti", "6c", 0, 0, 0.3306], ["V", "3b", 0, 0, 0.5], ["S", "18f", 0.0018, 0.3374, 0.2509]]}}, "notes_on_the_results": {"notes": ["Through its 6 S, Ti1 shares edges with 6 Ti, and corners with 6 V. Through its 6 S, Ti2 shares a face with 1 V, edges with 6 Ti, and corners with 3 V. Through its 6 S, V shares faces with 2 Ti, and corners with 12 Ti.", "In its magnetic order, a distortion strains the crystal by up to 0.3% and shifts atoms by up to 0.03 Å, which is averaged out in the structure that is given."]}, "run_times": {"relaxation_and_ground_state": ["r²SCAN single point, 3 runs (10 atoms): from 7 s (4×4×4 k-mesh, spin-polarised) to 10 s (100 k-points, spin-polarised, light settings) on 4 vCPUs (AMD EPYC), summing to 25 s.", "r²SCAN single point, 11 runs (spin-polarised): from 6 s (10 atoms, 320 k-points, light settings) to 46 s (20 atoms, 324 k-points) on 16 vCPUs (AMD EPYC), summing to 3.2 min.", "r²SCAN relaxation, 2 runs (spin-polarised): 15 s (10 atoms, 245 k-points, 7 steps) and 2.2 min (20 atoms, 140 k-points, 10 steps) on 16 vCPUs (AMD EPYC).", "r²SCAN single point with band energies (20 atoms, 324 k-points, bands at 292 k-points, spin-polarised): 97 s on 16 vCPUs (AMD EPYC).", "Together these used 2.0 vCPU-hours."]}}